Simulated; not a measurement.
{"film": "amorphous In–Ga–Zn oxide (In:Ga:Zn = 3:1:2)", "defect": "one added H", "method": "Plane-wave PAW DFT in VASP 6.6.1, with the potentials In_d, Ga_d_GW, Zn, O and H, at 450 eV, in a periodic amorphous cell of about 72 metal atoms, made self-consistent at the one k-point (¼, ¼, ¼). Each run begins with a rough one in PBEsol, which in a charged cell gives a BRMIX warning, as it starts from neutral atoms. Every run is a single point at a structure that r²SCAN relaxed in our DFT code, in a cell that a learned potential had quenched. A defect's structure is a minimum from a search about one site. It needn't be the lowest there, nor its charge the stable one. The cell has one defect for about 100 O, and a uniform background cancels any charge. Its O are matched to the perfect film's by the least movement, which also names any vacant site, and a distance from the defect is from the nearest of that site and its H. r²SCAN and LAK are meta-GGAs, and HSE06 is a screened hybrid. A shift is a core electron's binding energy, as XPS sees it, less its element's mean in the perfect cell. An initial-state shift has no hole, and is that of the depth of r²SCAN's 1s level, for the metals too. A shift with the hole comes from the cost in total energy of taking an electron from one atom's O 1s, In 3d, Ga 2p or Zn 2p shell and out of the cell, while the valence electrons relax, without spin, and the atoms and the other core electrons are held. That cost less the 1s level's depth is set against its mean over eight O, or two atoms of that metal, drawn at random from the perfect cell, and the difference is added to the initial-state shift. A defect's cell is aligned with the perfect one on the levels of the half of the atoms that lie furthest from the defect. The atoms described are any hydroxyl's O, the nearest metal to any H on metal and, where electrons are trapped, the nearby metal or pair of metals whose spheres gain most s electrons in r²SCAN. Beside an H, those must also match the metals that hold the electrons in our DFT code. If that leaves no O or no metal, the most changed one is added, which is that within 4 Å whose 1s level the defect moves most, up or down. In, Ga and Zn count as bonded to O within 2.65, 2.35 and 2.5 Å, and to H within 2.45, 2.2 and 2.25, and H to O within 1.3.", "film's_making": "The film is modelled by 7 cubic, periodic and stoichiometric cells of 168 atoms, with no surface and no hydrogen of their own. A learned potential cooled each from a melt, at 10 K/ps from 1,900 to 700 K, at no pressure. 1 more of this film's cells was dropped for beginning to crystallise. r²SCAN relaxed the cells to zero pressure, though a cube keeps a shear stress of about 1 GPa, and aged them: it put a vacancy (neutral, and +2) or a proton at each O, or a hydride beside each metal atom, relaxed, undid that and relaxed again, and kept any form that was over 0.04 eV lower with no O–O or metal–metal bond. A wider search can still find lower ones. A sputtered or ALD film isn't made so, and its structure may differ.", "known_errors": "An initial-state shift can have the wrong sign beside a defect: in our first 450 or so defects, r²SCAN's hole added 0.4 to 1.0 eV at a hydroxyl, and took 0.3 to 1.0 eV from a metal with trapped electrons, 0.2 ± 0.1 from a hydride's metal and 0.1 ± 0.2 from an O beside a vacancy. Beside a charged defect that was alone, with no free carriers, the shifts would be roughly 0.2 eV higher for each positive charge and lower for each negative one, which can be 100% of them, and that isn't added. The few drawn atoms leave the zero of the shifts with a hole unsure by about 0.04 eV, or 8% of a shift of 0.5 eV. In five defects' cells, a cutoff of 600 eV or four k-points moved r²SCAN's shifts by at most 0.01 eV, or 2% of their mean size. Between gases, such shifts were within about 5% of those of PySCF with all electrons, though each metal had only two or three gases. No larger cell was tried, and no second code has repeated a film.", "lab_check": "Against hydroxyls' measured O 1s shifts in eight crystalline hydroxides and oxyhydroxides, r²SCAN's were 14% (0.16 eV) off on average, mostly too small, which passes our bar of 25%. LAK's and HSE06's were 12% off. In amorphous InGaZnO₄, ZnGa₂O₄ and ZnAl₂O₄, seven separations of O 1s from a metal's line, less the same in that metal's own oxide, were 92% (0.23 eV) off in r²SCAN, which misses that bar, though the sources themselves scatter by 0.1 to 0.3 eV. The shifts of metal–metal bonds in GaSe and InSe had the right sign and were 33% too small, but are too few for a test. No shift at a vacancy or a hydride was checked.", "series": "XPS shifts: added H atoms in amorphous In–Ga–Zn oxide (In:Ga:Zn = 3:1:2)", "cell": {"name": "cell 2, site 143", "atoms_with_no_defect": "In36 Ga12 Zn24 O96", "side_Å": 12.87, "film's_density_g/cm³": 6.19}, "charge": "−1", "hydrogen_is": "a hydroxyl", "atoms_within_4_Å_of_the_defect_or_described_below,_by_their_numbers_in_this_cell,_xyz_in_Å": "H 168: 0.00 0.00 0.00; O 94: 0.17 0.44 -0.86; O 118: -1.27 -1.24 0.90; Zn 71: -1.89 0.52 -1.21; Zn 49: -0.38 -2.41 -0.23; O 72: 0.20 2.09 1.51; In 29: 1.33 2.39 -0.35; In 10: 1.52 -0.68 -2.21; O 124: 1.58 -0.98 2.14; O 163: 1.43 -2.36 -0.89; O 143: -2.61 1.15 0.49; Zn 58: 1.64 0.99 2.18; Zn 70: -0.29 -1.55 2.54; Zn 66: 2.63 -1.77 0.78; O 102: 2.90 1.50 0.71; In 32: -1.70 1.59 2.46; O 100: 2.40 1.46 -2.18; In 26: -3.46 -0.99 0.80; O 80: -1.94 1.83 -2.60; O 117: -3.36 -0.80 -1.45; O 135: -1.63 -2.97 -1.64; O 151: -1.01 -0.10 3.65; O 126: 0.16 -0.78 -3.73; In 4: -3.86 -0.68 3.63", "about_this_form": ["In r²SCAN this form's highest filled level lies over the conduction edge or within 0.3 eV of it, so in a larger cell the band may take its electrons.", "Its H is bonded as at charge +1, and metals nearby trap the two further electrons. Except in Ga-rich films with no In, such forms nearly always lie over their site's form at +1 in HSE06, even with the Fermi level at the conduction edge."], "atoms": [{"line": "O 1s of atom 94", "is": "a hydroxyl's O", "neighbours_(and_how_many_O_each_metal_has)": "Zn at 2.09 Å (4 O), In at 2.20 Å (5 O), In at 2.33 Å (6 O); H at 0.984 Å", "from_the_defect_Å": 0.98, "in_the_perfect_film": "Zn at 2.02 Å (4 O), Zn at 2.07 Å (4 O), In at 2.14 Å (5 O), In at 2.23 Å (5 O)", "moved_from_there_Å": 0.31, "initial-state_shift_in_r²SCAN_eV": 1.42, "of_which_the_change_from_the_perfect_film_eV": 0.95, "shift_with_the_hole_eV": {"r²SCAN": 1.95, "LAK": 2.12, "HSE06": 2.01}}, {"line": "In 3d of atom 4", "is": "a metal with a share of the trapped electrons", "neighbours": "O at 2.05, 2.18, 2.23 and 2.25 Å; nearest metal In at 2.88 Å", "from_the_defect_Å": 5.35, "in_the_perfect_film": "O at 2.01, 2.08, 2.12, 2.15 and 2.22 Å; nearest metal Ga at 3.06 Å", "moved_from_there_Å": 0.83, "s_electrons_gained_in_r²SCAN": 0.1, "initial-state_shift_in_r²SCAN_eV": -0.06, "of_which_the_change_from_the_perfect_film_eV": 0.16, "shift_with_the_hole_eV": {"r²SCAN": -0.74, "LAK": -0.82, "HSE06": -0.85}}, {"line": "In 3d of atom 26", "is": "a metal with a share of the trapped electrons", "neighbours": "O at 2.18, 2.21, 2.27, 2.29 and 2.33 Å; nearest metal In at 2.88 Å", "from_the_defect_Å": 3.69, "in_the_perfect_film": "O at 2.14, 2.18, 2.21, 2.23, 2.24 and 2.24 Å; nearest metal Zn at 3.00 Å", "moved_from_there_Å": 0.19, "s_electrons_gained_in_r²SCAN": 0.1, "initial-state_shift_in_r²SCAN_eV": -0.06, "of_which_the_change_from_the_perfect_film_eV": -0.08, "shift_with_the_hole_eV": {"r²SCAN": -0.71, "LAK": -0.77, "HSE06": -0.83}}], "other_atoms_within_4_Å": {"columns": "the atom (and its neighbours), its distance from the defect in Å, its initial-state shift in r²SCAN, and the change in that from the perfect film, in eV", "rows": ["O 118 (InZn2, was In2Zn2) 1.99 -0.32 -0.40", "Zn 71 (4 O) 2.30 0.26 0.14", "Zn 49 (4 O) 2.45 0.11 -0.31", "O 72 (In2Zn2) 2.59 0.19 0.09", "In 29 (6 O, was 5 O) 2.76 0.69 0.16", "In 10 (5 O) 2.76 0.46 0.13", "O 124 (InZn3) 2.83 0.06 0.07", "O 163 (InGaZn2) 2.90 0.44 0.06", "O 143 (In3Zn) 2.90 -0.20 -0.02", "Zn 58 (4 O) 2.90 -0.06 0.10", "Zn 70 (4 O) 2.99 -0.18 0.08", "Zn 66 (5 O) 3.27 0.21 0.14", "O 102 (In2Zn) 3.34 -0.10 0.07", "In 32 (6 O) 3.38 0.03 0.28", "O 100 (In2GaZn) 3.55 1.11 0.09", "O 80 (In2Zn2) 3.73 -0.08 0.14", "O 117 (In2GaZn) 3.75 0.09 0.12", "O 135 (InGaZn2) 3.76 0.11 -0.14", "O 151 (InGaZn) 3.79 0.03 0.26", "O 126 (In2Zn) 3.82 -0.14 0.18"]}, "initial-state_shifts_in_r²SCAN_of_the_cell's_95_O_other_than_a_hydroxyl's": {"mean_change_from_the_perfect_film_of_the_12_within_4_Å_eV": 0.04, "greatest_eV": {"here": 1.11, "at_the_same_sites_in_the_perfect_film": 1.02}, "number_over_+0.8_eV": {"here": 1, "at_the_same_sites_in_the_perfect_film": 1}}, "rough_addition_to_the_shifts_beside_the_defect_if_it_were_alone,_with_no_background_or_free_carriers,_as_a_point_charge_in_the_film's_calculated_static_permittivity_eV": -0.19, "mean_seconds_for_one_hole_on_16_vCPUs,_with_the_last_two_starting_from_r²SCAN's_orbitals": {"the start in PBEsol": 218, "r²SCAN": 394, "LAK": 500, "HSE06": 2414}, "run_times": ["r²SCAN ground state, with core levels and field gradients, in VASP, 2 runs (168 to 169 atoms): 549 to 669 s each on 16 vCPUs (AMD EPYC).", "single points with a core hole in r²SCAN, then LAK, then HSE06, in VASP, 3 runs (169 atoms): 2,666 to 3,970 s each on 16 vCPUs (AMD EPYC, Intel Xeon).", "LAK ground state, with core levels and field gradients, in VASP (169 atoms): 535 s on 16 vCPUs (AMD EPYC).", "HSE06 ground state, with core levels and field gradients, in VASP (169 atoms): 3,121 s on 16 vCPUs (Intel Xeon)."]}